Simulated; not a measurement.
{"formula": "Cd2Sn2Sb3As", "space_group": "C2", "property": "relaxed structure and formation energy", "method": {"name": "r²SCAN+rVV10", "program": "dft", "known_error": "On compounds with a large volume per atom in our tests, it missed measured formation enthalpies by 0.06 eV per atom and volumes by 1.7% on average."}, "notes": ["A learned potential took the relaxation's first steps, and DFT finished it. No distortion of lower symmetry was looked for, except any that an order of spins or orbitals brings, so the crystal may be unstable against one.", "The values with spin–orbit coupling rest on a further run, with no atom moved. All the others leave it out.", "The hull is built from a list of measured and predicted phases of these elements, in the same method. Most of those were relaxed by a learned potential and then loosely by DFT, which in a few left the potential's cell as it was.", "A label such as Sb1 counts that element's sites, in the structure's order.", "Our list of phases has no other structure of this formula, so none was compared."], "caution": "Some of these results are doubtful; see the notes after them.", "structure": {"cell": {"a": 14.137, "b": 6.446, "c": 6.414, "beta": 116.46}, "sites": [["Cd", "4c", 0.1187, 0, 0.8555], ["Sn", "4c", 0.1218, 0.5239, 0.3821], ["Sb", "2a", 0, 0.2653, 0], ["Sb", "4c", 0.2497, 0.2648, 0.7545], ["As", "2b", 0, 0.7585, 0.5]], "relaxed_in": "r²SCAN+rVV10", "before_relaxation": {"source": "a calculated one from the Open Quantum Materials Database", "space_group": "C2", "cell": {"a": 14.348, "b": 6.524, "c": 6.515, "beta": 116.55}, "sites": [["Cd", "4c", 0.1205, 0, 0.8596], ["Sn", "4c", 0.1209, 0.523, 0.3826], ["Sb", "2a", 0, 0.2635, 0], ["Sb", "4c", 0.2499, 0.2625, 0.7529], ["As", "2b", 0, 0.7615, 0.5]]}}, "values": {"formation_energy_eV_per_atom": -0.076, "energy_above_hull_meV_per_atom": 9, "cohesive_energy_eV_per_atom": 2.71, "band_gap_eV": 0.0, "states_at_fermi_level_per_eV_per_atom": 0.002, "unenhanced_sommerfeld_coefficient_mJ_per_K2_per_mol_of_atoms": 0.006, "density_g_per_cm3": 5.73, "volume_Å3_per_atom": 32.7, "magnetic_order": "none", "formation_energy_with_spin_orbit_eV_per_atom": -0.077, "band_gap_with_spin_orbit_eV": 0.0, "states_at_fermi_level_with_spin_orbit_per_eV_per_atom": 0.002, "dimensions_of_bonding": 3, "is_polar": true, "nearest_neighbours_Å": {"Sn–As": 2.64, "Cd–As": 2.65, "Cd–Sb": 2.8}, "neighbours": {"Cd": "1 As at 2.65 Å and 3 Sb (2 at 2.80 and 1 at 2.83 Å)", "Sn": "1 As at 2.64 Å and 3 Sb (2 at 2.81 and 1 at 2.83 Å)", "Sb1": "2 Cd at 2.83 Å and 2 Sn at 2.83 Å", "Sb2": "2 Cd at 2.80 Å and 2 Sn at 2.81 Å", "As": "2 Sn at 2.64 Å and 2 Cd at 2.65 Å [AsSn₂Cd₂ tetrahedron]"}, "lowest_mixture_of_other_formulas": [{"formula": "CdSnSb2", "space_group": "I-42d", "share_of_atoms": 0.75, "formation_energy_eV_per_atom": -0.053, "structure_is_from": "the Materials Project"}, {"formula": "CdSnAs2", "space_group": "I-42d", "share_of_atoms": 0.25, "formation_energy_eV_per_atom": -0.181, "structure_is_from": "the Materials Project"}], "energy_above_that_mixture_meV_per_atom": 9}, "notes_on_the_results": {"notes": ["The states at the Fermi level are averaged over about 0.1 eV. The mesh of k-points doesn't resolve so few, so they and the Sommerfeld coefficient are only rough.", "The formation energy is relative to hcp Cd, grey Sn, rhombohedral Sb and grey As.", "No moments survive from a start with parallel spins.", "Any gap is under 0.05 eV, as the valence and conduction bands touch or nearly do. They are at most 0.02 eV apart.", "With spin–orbit coupling any gap is at most 0.02 eV.", "Its bands, in r²SCAN+rVV10, touch or overlap only slightly, and that functional can close a real gap."]}, "run_times": {"relaxation_and_ground_state": ["The learned potential PET-MAD, first guess at the structure, which DFT may not use (8 atoms): 15 s on 4 vCPUs (AMD EPYC).", "r²SCAN+rVV10 single point, 2 runs (8 atoms): 16 s (128 k-points, light settings) and 56 s (32 k-points, spin-polarised) on 4 vCPUs (AMD EPYC).", "r²SCAN+rVV10 single point, 2 runs (8 atoms): 18 s (320 k-points) and 27 s (128 k-points, spin-polarised, light settings) on 16 vCPUs (AMD EPYC).", "r²SCAN+rVV10 relaxation (8 atoms, 128 k-points, 4 steps): 37 s on 16 vCPUs (AMD EPYC).", "r²SCAN+rVV10 single point with band energies, 4 runs (8 atoms, 200 k-points): from 21 s (bands at 16 k-points) to 77 s (bands at 242 k-points) on 16 vCPUs, summing to 2.8 min.", "r²SCAN+rVV10 single point with density of states (8 atoms, 75 k-points, 600-point k-mesh for the density of states): 20 s on 16 vCPUs (AMD EPYC).", "r²SCAN+rVV10+SOC single point with density of states (8 atoms, 75 k-points, 600-point k-mesh for the density of states): 1.8 min on 16 vCPUs (AMD EPYC).", "r²SCAN+rVV10+SOC single point with band energies (8 atoms, 75 k-points, bands at 12 k-points): 34 s on 16 vCPUs (AMD EPYC).", "Together these used 1.9 vCPU-hours."]}}